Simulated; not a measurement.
{"formula": "BaLa4Cu5O12", "space_group": "P4/m", "property": "Bader charges", "method": {"name": "r²SCAN+U (U = 3 eV on Cu), with Bader's analysis of the density", "program": "our DFT code", "known_error": "In our tests on over 100 crystals, our DFT code's and VASP's mean charges of an element differed by 0.01 e in the median, and by about 0.3 e at most, in perchlorates, where our DFT code's match a calculation with all the electrons."}, "notes": ["Sites are numbered by element in the order of the structure's list, and are given only where an element's atoms differ by 0.05 e or more.", "A Bader charge is not an oxidation state: in a salt it's usually smaller, and in an alloy it also counts how the atoms share the space.", "Our own script averages the atoms' charges, and gives any maximum of the density on a bond between two like atoms of a non-metal or metalloid to those atoms.", "The remaining notes are on the crystal's structure and ground state.", "In our tests on ten oxides and oxychlorides of divalent Cu, the gap in r²SCAN with a U missed measured ones by 0.4 eV on average, and was from 1.0 too narrow to 0.4 too wide.", "r²SCAN+U can choose the wrong magnetic order, or give one to a crystal that really has none."], "structure": {"cell": {"a": 8.684, "c": 3.853}, "sites": [["Ba", "1a", 0, 0, 0], ["La", "4j", 0.2014, 0.3737, 0], ["Cu", "1d", 0.5, 0.5, 0.5], ["Cu", "4k", 0.0955, 0.6712, 0.5], ["O", "4j", 0.0891, 0.6513, 0], ["O", "4k", 0.1055, 0.2332, 0.5], ["O", "4k", 0.2873, 0.5526, 0.5]], "relaxed_in": "r²SCAN+U (U = 3 eV on Cu)", "starting_structure": "a calculated one from the Materials Project"}, "values": {"mean_charges_e": {"Ba": 1.58, "La": 2.12, "Cu": 1.07, "O": -1.28}, "charges_of_unlike_sites_e": {"Cu1": 0.97, "Cu2": 1.09}, "mean_basin_volumes_Å3": {"Ba": 22.6, "La": 18.0, "Cu": 10.2, "O": 12.1}}, "ground_state": {"method": "r²SCAN+U", "program": "our DFT code", "energy_above_hull_meV_per_atom": 12, "magnetic_order": "antiferromagnetic"}, "run_times": {"this_property": ["Our DFT code, r²SCAN+U single point with Bader charges (44 atoms, 90 k-points, spin-polarised): 79 s on 16 vCPUs (AMD EPYC)."]}}